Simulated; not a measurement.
{"material": "KTaO₃/BaZr₀.₅Ti₀.₅O₃ on KTaO₃(001)", "family": "junctions of perovskite oxides", "design": {"substrate": "KTaO3", "face": "001", "first": "KTaO3", "second": "BaZr0.5Ti0.5O3"}, "junction": "KTaO₃/BaZr₀.₅Ti₀.₅O₃ on KTaO₃(001)", "structure": "perovskite", "substrate": "KTaO₃", "face": "(001)", "method": {"program": "dft", "version": "0.2.0 for most permittivities and relaxations of superlattices", "settings": "PAW at 520 eV. Each layer is relaxed in r²SCAN as a strained bulk crystal. Its band edges are those of a dielectric-dependent hybrid, which is PBE0 with its share of exact exchange set once to the inverse of the layer's electronic permittivity in r²SCAN. r²SCAN adds the shifts from a finer k-mesh and from spin–orbit coupling. The potentials at the atoms of an r²SCAN superlattice line up the two layers, whose middles are held while the interfaces relax, and the barriers are the mean of its two interfaces'."}, "check_against_measurements": {"summary": "The barrier for holes was compared with five measured junctions (Schafranek et al., 2011; Treske et al., 2015; Baniecki et al., 2017; Kim et al., 2019; Hoffmann et al., 2026), which are too few for a verdict. Two of the five are photoemission values that their authors think 0.3 and 0.4 eV too small, and two more junctions were left out since laboratories disagree. Its mean error was 0.58 eV in a value, more than the measured values' mean size of 0.34 eV, and 0.43 eV in a change between two junctions, which beats predicting no change (0.73 eV) only through one of the five. Two barriers calculated as 1.1 eV were measured as 0.16 and 0.30 eV, and one calculated as −0.54 eV as 0.15 eV. HSE06, which hadn't been chosen beforehand, did better on the same five, with 0.37 eV in a value and 0.16 eV in a change. The barrier for electrons did worse than predicting no change, with a mean error of 1.2 eV on six junctions, whose values were derived from valence offsets and gaps, or from tunnelling fits that their authors call underestimates (Kim et al., 2017 and 2019; Cho et al., 2021). Alloys and the gaps are unchecked.", "properties": {"barrier for holes": {"bar": "missed, with too few cases, an error in a change of 0.43 eV, against a bar of 0.35 and 0.73 for predicting no change, and an error in a value of 0.58 eV, against a bar of 0.17", "least_change_taken_as_resolved": "0.75 eV"}}, "failed": {"barrier for electrons": "an error in a change of 0.83 eV, against a bar of 0.13 and 0.27 for predicting no change"}}, "warnings": "An alloy is one small ordered cell, the interfaces are undoped, and the atoms don't vibrate. Whether a layer could be grown, or would relax its strain, separate or take another structure, is untested. Each bulk layer keeps a centre of inversion, so a ferroelectric is calculated unpolarised. The superlattice's free planes can polarise. In five junctions with a titanate, barring their moves in the plane changed the r²SCAN line-up by up to 0.05 eV. Relaxed in the DFT code's r²SCAN, eleven alloys' lattice constants lay from 0.1% below to 0.8% above the interpolated ones, so an alloy's strains can be out by that much. Two B cations in equal amounts are in rock-salt order, whose gap may be far from a random alloy's. The layers share an AO plane at one interface and a BO₂ plane at the other, and the barriers are the mean of the two. Those planes leave no charge even where the cations' valences differ, so any electron gas is left out.", "definitions": "The barrier for electrons is the second layer's conduction edge less the first's, and that for holes is the first's valence edge less the second's. Of the four methods, the last is the result, and the only one that the check against measurements speaks of. The substrate only sets the lattice in the plane. Strain is positive under tension, against a lattice that in an alloy is interpolated linearly between calculated ones.", "barriers_from_the_first_layer_into_the_second_eV": {"r²SCAN": {"electrons": 0.297, "holes": -0.109}, "HSE06": {"electrons": 0.384, "holes": -0.078}, "dielectric-dependent hybrid": {"electrons": 0.331, "holes": -0.122}, "that hybrid with spin–orbit coupling": {"electrons": 0.466, "holes": -0.123}}, "calculated_alignment": "staggered (type II)", "layers": [{"material": "KTaO₃", "is_an_ordered_model_of_an_alloy": false, "strains_along_the_cell_vectors_in_the_plane_percent": [0.0, 0.0], "principal_strains_in_the_plane_percent": [0.0, 0.0], "strain_along_the_growth_percent": -0.0, "mean_bonds_A": {"Ta–O": 1.995}, "mean_B_O_B_angles_degrees": {"in the plane": 180.0, "across the plane": 180.0}, "electronic_permittivity_r2scan": 4.91, "share_of_exact_exchange": 0.204, "orbitals_of_the_edges_r2scan": {"valence": {"O 2p": 1.0}, "conduction": {"Ta 5d": 1.0}}, "gap_eV": {"r²SCAN": 2.626, "HSE06": 3.579, "dielectric-dependent hybrid": 3.922, "that hybrid with spin–orbit coupling": 3.775}, "structure_before_relaxing_A": {"symbols": ["O", "O", "O", "O", "O", "O", "O", "O", "O", "O", "O", "O", "Ta", "Ta", "Ta", "Ta", "K", "K", "K", "K"], "cell": [[5.643, 0.0, 0.0], [0.0, 5.643, 0.0], [0.0, 0.0, 7.98]], "positions": [[1.269675, 1.551825, -0.19951], [4.091175, 1.269675, 0.19951], [1.551825, 4.373325, -0.19951], [4.373325, 4.091175, 0.19951], [0.282136, 0.0, 1.995], [2.539364, 2.8215, 1.995], [1.269675, 1.551825, 4.18951], [4.091175, 1.269675, 3.79049], [1.551825, 4.373325, 4.18951], [4.373325, 4.091175, 3.79049], [-0.282136, 0.0, 5.985], [3.103636, 2.8215, 5.985], [0.0, 0.0, 0.0], [2.8215, 2.8215, 0.0], [0.0, 0.0, 3.99], [2.8215, 2.8215, 3.99], [2.8215, 0.0, 1.995], [0.0, 2.8215, 1.995], [2.8215, 0.0, 5.985], [0.0, 2.8215, 5.985]]}, "structure_after_relaxing_A": {"symbols": ["O", "O", "O", "O", "O", "O", "O", "O", "O", "O", "O", "O", "Ta", "Ta", "Ta", "Ta", "K", "K", "K", "K"], "cell": [[5.643, 0.0, 0.0], [0.0, 5.643, 0.0], [0.0, 0.0, 7.979833]], "positions": [[1.410542, 1.410984, 7.979311], [4.232042, 1.410516, 0.000522], [1.410958, 4.232484, 7.979311], [4.232458, 4.232016, 0.000522], [0.000791, -5.2e-05, 1.994958], [2.820709, 2.821448, 1.994958], [1.410542, 1.410984, 3.990439], [4.232042, 1.410516, 3.989395], [1.410958, 4.232484, 3.990439], [4.232458, 4.232016, 3.989395], [5.642209, 5.2e-05, 5.984875], [2.822291, 2.821552, 5.984875], [0.0, -0.0, 0.0], [2.8215, 2.8215, 0.0], [0.0, -0.0, 3.989917], [2.8215, 2.8215, 3.989917], [2.821659, -0.000217, 1.994958], [-0.000159, 2.821283, 1.994958], [2.821341, 0.000217, 5.984875], [0.000159, 2.821717, 5.984875]]}}, {"material": "BaZr₀.₅Ti₀.₅O₃", "is_an_ordered_model_of_an_alloy": true, "strains_along_the_cell_vectors_in_the_plane_percent": [-2.67, -2.67], "principal_strains_in_the_plane_percent": [-2.67, -2.67], "strain_along_the_growth_percent": 1.67, "mean_bonds_A": {"Zr–O": 2.084, "Ti–O": 1.965}, "mean_B_O_B_angles_degrees": {"in the plane": 180.0, "across the plane": 180.0}, "electronic_permittivity_r2scan": 5.11, "share_of_exact_exchange": 0.196, "orbitals_of_the_edges_r2scan": {"valence": {"O 2p": 1.0}, "conduction": {"O 2p": 0.011, "Zr 4d": 0.328, "Ti 3d": 0.659}}, "gap_eV": {"r²SCAN": 2.814, "HSE06": 3.884, "dielectric-dependent hybrid": 4.131, "that hybrid with spin–orbit coupling": 4.118}, "structure_before_relaxing_A": {"symbols": ["O", "O", "O", "O", "O", "O", "O", "O", "O", "O", "O", "O", "Zr", "Ti", "Ti", "Zr", "Ba", "Ba", "Ba", "Ba"], "cell": [[5.643, 0.0, 0.0], [0.0, 5.643, 0.0], [0.0, 0.0, 8.333391]], "positions": [[1.269675, 1.551825, -0.20835], [4.091175, 1.269675, 0.20835], [1.551825, 4.373325, -0.20835], [4.373325, 4.091175, 0.20835], [0.282129, 0.0, 2.083348], [2.539371, 2.8215, 2.083348], [1.269675, 1.551825, 4.375046], [4.091175, 1.269675, 3.958345], [1.551825, 4.373325, 4.375046], [4.373325, 4.091175, 3.958345], [-0.282129, 0.0, 6.250044], [3.103629, 2.8215, 6.250044], [0.0, 0.0, 0.0], [2.8215, 2.8215, 0.0], [0.0, 0.0, 4.166696], [2.8215, 2.8215, 4.166696], [2.8215, 0.0, 2.083348], [0.0, 2.8215, 2.083348], [2.8215, 0.0, 6.250044], [0.0, 2.8215, 6.250044]]}, "structure_after_relaxing_A": {"symbols": ["O", "O", "O", "O", "O", "O", "O", "O", "O", "O", "O", "O", "Zr", "Ti", "Ti", "Zr", "Ba", "Ba", "Ba", "Ba"], "cell": [[5.643, 0.0, 0.0], [0.0, 5.643, 0.0], [-0.000215, 0.0, 8.335597]], "positions": [[1.455517, 1.455974, 8.335603], [4.187029, 1.455742, -8e-06], [1.455756, 4.187258, 8.335605], [4.187268, 4.187026, -7e-06], [-8e-05, -1e-06, 2.13445], [2.821472, 2.821499, 2.033349], [1.365421, 1.365758, 4.16779], [4.277125, 1.365526, 4.167805], [1.36566, 4.277474, 4.167792], [4.277363, 4.277242, 4.167807], [5.642864, 1e-06, 6.201147], [2.821312, 2.821501, 6.302248], [0.0, 0.0, 0.0], [2.8215, 2.8215, 0.0], [-0.000108, 0.0, 4.167798], [2.821392, 2.8215, 4.167798], [2.821462, -6e-06, 2.083898], [-6.9e-05, 2.821494, 2.083901], [2.821323, 6e-06, 6.251699], [-0.000146, 2.821506, 6.251696]]}}], "superlattice": {"thicknesses_A": {"BaZr₀.₅Ti₀.₅O₃": 22.9, "KTaO₃": 25.9}, "atoms_held": [1, 3, 6, 8, 11, 14, 17, 20, 23, 26, 29, 31, 34, 36, 39, 42, 45, 48, 51, 53, 56, 59, 63, 66, 70, 73, 76, 79, 82, 85, 89, 92, 95, 98, 102, 105, 108, 111, 115, 118], "structure_before_relaxing_A": {"symbols": ["O", "O", "O", "O", "O", "O", "O", "O", "O", "O", "O", "O", "O", "O", "O", "O", "O", "O", "O", "O", "O", "O", "O", "O", "O", "O", "O", "O", "O", "O", "O", "O", "O", "Zr", "Zr", "Zr", "Ti", "Ti", "Ti", "Ti", "Ti", "Zr", "Zr", "Zr", "Ba", "Ba", "Ba", "Ba", "Ba", "Ba", "Ba", "Ba", "Ba", "Ba", "Ba", "O", "O", "O", "O", "O", "O", "O", "O", "O", "O", "O", "O", "O", "O", "O", "O", "O", "O", "O", "O", "O", "O", "O", "O", "O", "O", "O", "O", "O", "O", "O", "O", "O", "O", "O", "O", "O", "O", "O", "Ta", "Ta", "Ta", "Ta", "Ta", "Ta", "Ta", "Ta", "Ta", "Ta", "Ta", "Ta", "Ta", "K", "K", "K", "K", "K", "K", "K", "K", "K", "K", "K", "K", "K"], "cell": [[5.643, 0.0, 0.0], [0.0, 5.643, 0.0], [-0.000591, 0.0, 48.857349]], "positions": [[1.455732, 1.455974, 6e-06], [1.455517, 1.455974, 8.335603], [1.455302, 1.455974, 16.6712], [4.186814, 1.455742, 8.335589], [4.186599, 1.455742, 16.671186], [1.455971, 4.187258, 8e-06], [1.455756, 4.187258, 8.335605], [1.455541, 4.187258, 16.671202], [4.187053, 4.187026, 8.33559], [4.186838, 4.187026, 16.671187], [5.64292, 5.642999, 2.13445], [5.642705, 5.642999, 10.470047], [5.64249, 5.642999, 18.805644], [2.821472, 2.821499, 2.033349], [2.821257, 2.821499, 10.368946], [2.821042, 2.821499, 18.704543], [1.365421, 1.365758, 4.16779], [1.365206, 1.365758, 12.503387], [1.364991, 1.365758, 20.838984], [4.277125, 1.365526, 4.167805], [4.27691, 1.365526, 12.503402], [4.276695, 1.365526, 20.838999], [1.36566, 4.277474, 4.167792], [1.365445, 4.277474, 12.503389], [1.36523, 4.277474, 20.838986], [4.277363, 4.277242, 4.167807], [4.277148, 4.277242, 12.503404], [4.276933, 4.277242, 20.839001], [5.642864, 1e-06, 6.201147], [5.642649, 1e-06, 14.536744], [2.821312, 2.821501, 6.302248], [2.821097, 2.821501, 14.637845], [2.820882, 2.821501, 22.973442], [0.0, -0.0, 0.0], [5.642785, -0.0, 8.335597], [5.64257, -0.0, 16.671194], [2.821285, 2.8215, 8.335597], [2.82107, 2.8215, 16.671194], [5.642892, -0.0, 4.167798], [5.642677, -0.0, 12.503395], [5.642462, -0.0, 20.838992], [2.821392, 2.8215, 4.167798], [2.821177, 2.8215, 12.503395], [2.820962, 2.8215, 20.838992], [2.821462, 5.642994, 2.083898], [2.821247, 5.642994, 10.419495], [2.821032, 5.642994, 18.755092], [5.642931, 2.821494, 2.083901], [5.642716, 2.821494, 10.419498], [5.642501, 2.821494, 18.755095], [2.821323, 6e-06, 6.251699], [2.821108, 6e-06, 14.587296], [5.642854, 2.821506, 6.251696], [5.642639, 2.821506, 14.587293], [5.642424, 2.821506, 22.92289], [1.409951, 1.410984, 24.917328], [1.409951, 1.410984, 32.897161], [1.409951, 1.410984, 40.876994], [4.231451, 1.410516, 24.918372], [4.231451, 1.410516, 32.898205], [4.231451, 1.410516, 40.878038], [4.232042, 1.410516, 0.000522], [1.410367, 4.232484, 24.917328], [1.410367, 4.232484, 32.897161], [1.410367, 4.232484, 40.876994], [4.231867, 4.232016, 24.918372], [4.231867, 4.232016, 32.898205], [4.231867, 4.232016, 40.878038], [4.232458, 4.232016, 0.000522], [0.0002, 5.642948, 26.912808], [0.0002, 5.642948, 34.892641], [0.0002, 5.642948, 42.872474], [2.820118, 2.821448, 26.912808], [2.820118, 2.821448, 34.892641], [2.820118, 2.821448, 42.872474], [1.409951, 1.410984, 28.908289], [1.409951, 1.410984, 36.888122], [1.409951, 1.410984, 44.867955], [4.231451, 1.410516, 28.907245], [4.231451, 1.410516, 36.887078], [4.231451, 1.410516, 44.866911], [1.410367, 4.232484, 28.908289], [1.410367, 4.232484, 36.888122], [1.410367, 4.232484, 44.867955], [4.231867, 4.232016, 28.907245], [4.231867, 4.232016, 36.887078], [4.231867, 4.232016, 44.866911], [5.641618, 5.2e-05, 22.922892], [5.641618, 5.2e-05, 30.902725], [5.641618, 5.2e-05, 38.882558], [5.641618, 5.2e-05, 46.862391], [2.8217, 2.821552, 30.902725], [2.8217, 2.821552, 38.882558], [2.8217, 2.821552, 46.862391], [5.642409, -0.0, 24.91785], [5.642409, -0.0, 32.897683], [5.642409, -0.0, 40.877516], [2.820909, 2.8215, 24.91785], [2.820909, 2.8215, 32.897683], [2.820909, 2.8215, 40.877516], [2.8215, 2.8215, -0.0], [5.642409, -0.0, 28.907767], [5.642409, -0.0, 36.8876], [5.642409, -0.0, 44.867433], [2.820909, 2.8215, 28.907767], [2.820909, 2.8215, 36.8876], [2.820909, 2.8215, 44.867433], [2.821068, 5.642783, 26.912808], [2.821068, 5.642783, 34.892641], [2.821068, 5.642783, 42.872474], [5.64225, 2.821283, 26.912808], [5.64225, 2.821283, 34.892641], [5.64225, 2.821283, 42.872474], [2.82075, 0.000217, 22.922892], [2.82075, 0.000217, 30.902725], [2.82075, 0.000217, 38.882558], [2.82075, 0.000217, 46.862391], [5.642568, 2.821717, 30.902725], [-0.000432, 2.821717, 38.882558], [-0.000432, 2.821717, 46.862391]]}, "structure_after_relaxing_A": {"symbols": ["O", "O", "O", "O", "O", "O", "O", "O", "O", "O", "O", "O", "O", "O", "O", "O", "O", "O", "O", "O", "O", "O", "O", "O", "O", "O", "O", "O", "O", "O", "O", "O", "O", "Zr", "Zr", "Zr", "Ti", "Ti", "Ti", "Ti", "Ti", "Zr", "Zr", "Zr", "Ba", "Ba", "Ba", "Ba", "Ba", "Ba", "Ba", "Ba", "Ba", "Ba", "Ba", "O", "O", "O", "O", "O", "O", "O", "O", "O", "O", "O", "O", "O", "O", "O", "O", "O", "O", "O", "O", "O", "O", "O", "O", "O", "O", "O", "O", "O", "O", "O", "O", "O", "O", "O", "O", "O", "O", "O", "Ta", "Ta", "Ta", "Ta", "Ta", "Ta", "Ta", "Ta", "Ta", "Ta", "Ta", "Ta", "Ta", "K", "K", "K", "K", "K", "K", "K", "K", "K", "K", "K", "K", "K"], "cell": [[5.643, 0.0, 0.0], [0.0, 5.643, 0.0], [-0.000591, 0.0, 48.857349]], "positions": [[1.446944, 1.446821, 0.111973], [1.455517, 1.455974, 8.335603], [1.454283, 1.454157, 16.665702], [4.186814, 1.455742, 8.335589], [4.187718, 1.453937, 16.665687], [1.447183, 4.196411, 0.111975], [1.455756, 4.187258, 8.335605], [1.454522, 4.189075, 16.665704], [4.187053, 4.187026, 8.33559], [4.187957, 4.188831, 16.665688], [5.643581, 5.642999, 2.185815], [5.642705, 5.642999, 10.470047], [5.642595, 5.642999, 18.802046], [2.821168, 2.821499, 2.073749], [2.821257, 2.821499, 10.368946], [2.821098, 2.821499, 18.690501], [1.367397, 1.367382, 4.201258], [1.365206, 1.365758, 12.503387], [1.350344, 1.37506, 20.806494], [4.275753, 1.367262, 4.200894], [4.27691, 1.365526, 12.503402], [4.29163, 1.374844, 20.806498], [1.367636, 4.27585, 4.20126], [1.365445, 4.277474, 12.503389], [1.350583, 4.268172, 20.806496], [4.275991, 4.275506, 4.200896], [4.277148, 4.277242, 12.503404], [4.291868, 4.267924, 20.8065], [5.642938, 1e-06, 6.221718], [5.642649, 1e-06, 14.536744], [2.821388, 2.821501, 6.322292], [2.821097, 2.821501, 14.637845], [2.821067, 2.821501, 22.961956], [0.000413, -0.0, 0.006012], [5.642785, 0.0, 8.335597], [5.642603, -0.0, 16.64759], [2.821285, 2.8215, 8.335597], [2.821105, 2.8215, 16.67185], [5.64301, -0.0, 4.176469], [5.642677, 0.0, 12.503395], [5.642582, -0.0, 20.760203], [2.82148, 2.8215, 4.207381], [2.821177, 2.8215, 12.503395], [2.8211, 2.8215, 20.824333], [2.821765, 5.642994, 2.148564], [2.821247, 5.642994, 10.419495], [2.821087, 5.642994, 18.765112], [5.643133, 2.821494, 2.14856], [5.642716, 2.821494, 10.419498], [5.642615, 2.821494, 18.741491], [2.821264, 6e-06, 6.271159], [2.821108, 6e-06, 14.587296], [5.64293, 2.821506, 6.271162], [5.642639, 2.821506, 14.587293], [5.642579, 2.821506, 22.816324], [1.400442, 1.424068, 24.918421], [1.409951, 1.410984, 32.897161], [1.411944, 1.412684, 40.868785], [4.24116, 1.423594, 24.918461], [4.231451, 1.410516, 32.898205], [4.230173, 1.412109, 40.869628], [4.196326, 1.446584, 0.113253], [1.400858, 4.2194, 24.918421], [1.410367, 4.232484, 32.897161], [1.41236, 4.230784, 40.868785], [4.241576, 4.218938, 24.918461], [4.231867, 4.232016, 32.898205], [4.230589, 4.230423, 40.869628], [4.196742, 4.195948, 0.113253], [-0.000453, 5.642948, 26.92541], [0.0002, 5.642948, 34.892641], [0.000605, 5.642948, 42.848558], [2.820934, 2.821448, 26.924138], [2.820118, 2.821448, 34.892641], [2.820897, 2.821448, 42.862077], [1.411867, 1.412346, 28.915965], [1.409951, 1.410984, 36.888122], [1.414155, 1.414902, 44.846904], [4.229627, 1.411864, 28.915733], [4.231451, 1.410516, 36.887078], [4.227738, 1.414526, 44.84589], [1.412283, 4.231122, 28.915965], [1.410367, 4.232484, 36.888122], [1.414571, 4.228566, 44.846904], [4.230043, 4.230668, 28.915733], [4.231867, 4.232016, 36.887078], [4.228154, 4.228006, 44.84589], [5.642549, 5.2e-05, 22.953575], [5.642046, 5.2e-05, 30.908951], [5.641618, 5.2e-05, 38.882558], [5.641683, 5.2e-05, 46.796739], [2.821283, 2.821552, 30.909113], [2.8217, 2.821552, 38.882558], [2.82206, 2.821552, 46.864477], [5.642572, 0.0, 24.883435], [5.642409, 0.0, 32.897683], [5.640455, -0.0, 40.873293], [2.821074, 2.8215, 24.943324], [2.820909, 2.8215, 32.897683], [2.819069, 2.8215, 40.857415], [2.821928, 2.8215, -0.035554], [5.64248, 0.0, 28.898983], [5.642409, 0.0, 36.8876], [5.642808, 0.0, 44.856958], [2.821028, 2.8215, 28.925686], [2.820909, 2.8215, 36.8876], [2.821351, 2.8215, 44.823942], [2.821028, 5.642783, 26.925386], [2.821068, 5.642783, 34.892641], [2.820479, 5.642783, 42.8538], [5.642521, 2.821283, 26.941042], [5.64225, 2.821283, 34.892641], [5.642247, 2.821283, 42.853773], [2.821025, 0.000217, 22.824647], [2.820953, 0.000217, 30.907084], [2.82075, 0.000217, 38.882558], [2.821284, 0.000217, 46.839391], [5.64248, 2.821717, 30.907686], [-0.000432, 2.821717, 38.882558], [-4.9e-05, 2.821717, 46.839361]]}}, "run_times": ["r²SCAN relaxation of a strained layer in the DFT code, 4 runs (20 atoms): 20 to 51 s each on 16 vCPUs (AMD EPYC, Intel Xeon).", "r²SCAN bands and permittivity of a strained layer in the DFT code (20 atoms): 50 s on 16 vCPUs (AMD EPYC).", "r²SCAN, HSE06, dielectric-dependent hybrid and spin–orbit levels of a strained layer in the DFT code, 2 runs (20 atoms): 105 to 141 s each on 16 vCPUs (AMD EPYC).", "r²SCAN bands and permittivity of a strained layer in the DFT code (20 atoms): 270 s on 16 vCPUs (AMD EPYC).", "r²SCAN relaxation of the superlattice (120 atoms): 204 s on 16 vCPUs (AMD EPYC)."]}